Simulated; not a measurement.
{"formula": "Sc2Zn3Sn", "space_group": "Fmmm", "property": "orbital make-up of the electronic states", "method": {"name": "r²SCAN, with Löwdin's projections of the states", "program": "our DFT code", "known_error": "In our tests on 61 crystals, our DFT code and VASP agreed within 0.05 eV on a centre and 1 point on a share nine times in ten, but another choice of orbitals often changes a share by 10 to 60% of itself, and typically moves a centre by 0.1 eV, or by 0.3 for an early metal's d and 0.7 for a metal's p."}, "notes": ["Our DFT code projects the states on free atoms' orbitals, made orthogonal by Löwdin's method, and our own script averages over energy, so counts and shares are approximate.", "A shell's centre is the mean energy of the middle 80% of its filled states, over all its element's atoms, and its marks are the means around their 10% and 90% points. Its count includes its share of the bonds, so a formally empty shell has one too.", "In our tests against measurement (in arXiv:1505.05245 and arXiv:2007.11150), r²SCAN put the d states of Zn and Cd 1.6 to 3.2 eV too high.", "Energies are from the Fermi level, and states are counted down to −17 eV. A shell may have gaps between its marks, so its centre is a mean and needn't be a level. Weight in a distant band can pull a mark far out, and the centre too.", "Densities of states are of both spins, and are converged to about 5%, except beside narrow peaks and in dips. Those at the Fermi level are averaged over about 0.1 eV, so beside a steep edge they take in its tail.", "The rest of the states lies in shells that aren't named, such as most elements' outer s, or in no orbital, as between the atoms. Most metals' empty p shells aren't projected on, so their neighbours' counts and shares take in part of that weight.", "The d shell of Sc is wide enough to take in part of the neighbours' states, so its weight in the filled states and at the Fermi level can be too high.", "These states are calculated without spin–orbit coupling, which would split Sn 5p."], "caution": "The crystal's structure or ground state is in some doubt; see the notes after the results.", "values": {"filled_shells": {"Sc 3d": {"electrons_per_atom": 2.2, "centre_eV": -1.71, "lower_mark_eV": -5.6, "upper_mark_eV": -0.2}, "Zn 3d": {"electrons_per_atom": 9.9, "centre_eV": -7.56, "lower_mark_eV": -8.0, "upper_mark_eV": -7.1}, "Sn 5s": {"electrons_per_atom": 1.5, "centre_eV": -8.17, "lower_mark_eV": -9.7, "upper_mark_eV": -4.0}, "Sn 5p": {"electrons_per_atom": 3.7, "centre_eV": -3.08, "lower_mark_eV": -6.4, "upper_mark_eV": -1.1}}, "states_at_the_fermi_level_per_eV_per_atom": 0.53, "mean_states_per_eV_per_atom_in_ranges_from_the_fermi_level": {"−1.5 to 0 eV": 0.49, "−0.3 to 0 eV": 0.55, "0 to 0.3 eV": 0.56, "0 to 1.5 eV": 0.47}, "shares_at_the_fermi_level_percent": {"Sc 3d": 73, "Sn 5p": 4, "Zn 3d": 1, "the rest": 22}, "states_at_the_fermi_level_per_eV_per_atom_of_its_element": {"Sc 3d": 1.15, "Zn 3d": 0.013, "Sn 5s": 0.007, "Sn 5p": 0.12}}, "structure": {"cell": {"a": 6.562, "b": 8.847, "c": 15.315}, "sites": [["Sc", "8f", 0.25, 0.25, 0.25], ["Sc", "8g", 0.2439, 0, 0], ["Zn", "8i", 0, 0, 0.1606], ["Zn", "16m", 0, 0.2419, 0.0796], ["Sn", "8i", 0, 0, 0.3345]], "relaxed_in": "r²SCAN", "starting_structure": "a calculated one from the Alexandria database"}, "ground_state": {"method": "r²SCAN", "program": "our DFT code", "energy_above_hull_meV_per_atom": 12, "magnetic_order": "ferromagnetic"}, "notes_on_the_results": {"notes": ["Within 1.5 eV of the Fermi level the density of states, per eV and atom and averaged over about 0.1 eV, is highest (0.85) at the upper end of that range. Within 1.5 eV of the Fermi level it is lowest (0.32) at −0.60 eV.", "The remaining notes are on the crystal's structure and ground state.", "DFT often gives a metal weak moments that the real one lacks, so this one's may not be real."]}, "run_times": {"this_property": ["Our DFT code, r²SCAN single point with density of states (12 atoms, 7×7×7 k-mesh, 13×13×13 k-mesh for the density of states, spin-polarised): 1.9 min on 16 vCPUs (AMD EPYC)."]}}